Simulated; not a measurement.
{"formula": "LaNi3Cu2", "space_group": "P6/mmm", "property": "plasma frequency and Fermi velocity", "method": {"name": "r²SCAN", "program": "The DFT code and BoltzTraP2 26.3.1", "known_error": "In our tests on 28 metals, its plasma frequencies missed the measured ones by 13% in the median and were mostly too high, most of all in the magnets Fe and FeSn, at 1.7 and 2.6 times the measured."}, "notes": ["BoltzTraP2 interpolated the bands from 1190 irreducible k-points. The sums over the Fermi surface are at 300 K, without spin–orbit coupling. The plasma frequency is Drude's, unscreened. All electrons are taken to have one mean free path λ, which isn't calculated. Correlations that make electrons heavier are left out."], "structure": {"cell": {"a": 5.049, "c": 3.927}, "sites": [["La", "1a", 0, 0, 0], ["Ni", "3g", 0.5, 0, 0.5], ["Cu", "2c", "1/3", "2/3", 0]], "relaxed_in": "r²SCAN", "starting_structure": "a calculated one from the Materials Project"}, "values": {"plasma_frequency_eV": 3.73, "rms_fermi_velocity_1e5_m_per_s": 3.69, "resistivity_times_mean_free_path_1e-16_ohm_m2": 14.0, "lowest_plasma_frequency_eV": 3.15, "highest_plasma_frequency_eV": 4.67, "resistivity_times_mean_free_path_along_best_axis_1e-16_ohm_m2": 10.4, "resistivity_times_mean_free_path_along_worst_axis_1e-16_ohm_m2": 17.0}, "ground_state": {"method": "r²SCAN", "program": "dft", "energy_above_hull_meV_per_atom": 1, "magnetic_order": "none"}, "notes_on_the_results": {"notes": ["The plasma frequency is 3.15 eV in the ab plane and 4.67 along c, with a root mean square of 3.73. On their own k-mesh, these sums have 0.56 states per eV and atom at the Fermi level.", "The resistivity times λ is 17.0 × 10⁻¹⁶ Ω m² in the ab plane and 10.4 along c, with a harmonic mean of 14.0."]}, "run_times": {"this_property": ["r²SCAN single point with band energies, 5 runs (6 atoms, 640 k-points): from 13 s (bands at 84 k-points) to 27 s (bands at 320 k-points) on 4 vCPUs (AMD EPYC), summing to 1.8 min.", "r²SCAN single point with band energies, 2 runs (6 atoms, 640 k-points): 10 s (bands at 444 k-points) and 13 s (bands at 1,190 k-points) on 16 vCPUs (AMD EPYC).", "BoltzTraP2, band interpolation and Boltzmann transport, 4 runs (6 atoms, 8 bands): from 5 s (84 irreducible k-points) to 16 s (1,190 irreducible k-points) on 4 vCPUs (AMD EPYC), summing to 33 s.", "Together these used 16 vCPU-minutes."]}}